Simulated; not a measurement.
{"material": "amorphous SiO₂/largely crystalline HfO₂ with an oxide layer of 50% Al and 50% W", "family": "dipole layers between amorphous silica and largely crystalline hafnia", "design": {"dopant": "Al", "codopant": "W", "share": 50}, "added_cations_1e14_per_cm2": {"Al": 3.63, "W": 3.63}, "method": "Learned potentials made this structure. NEP89 quenched the two films, and PET-MAD relaxed them, and then, with every mass set to 25 u, melted the middle of the stack at 5000 K, held it at 3200 K for 4.5 ps, cooled it to 1400 K in 9 ps and then to 100 K, and relaxed it. r²SCAN at 500 eV (PAW, Γ point, dipole correction) then relaxed it for up to 12 steps, towards 0.12 eV/Å. Atoms tagged 0 stayed where the potentials put them, and those tagged 2 moved as one body. The undoped stacks' and crystalline oxides' values were calculated beforehand in the DFT code, with the same PAW files. A threshold shift is the vacuum step of a blank, which is the same stack with a layer of HfO₂, less this stack's.", "check_against_measurements": "This method missed its check: for six elements, differences between mean shifts were 0.32 V off, where 0.25 was allowed and predicting no change gives 0.44. That supports a large change's direction, and not its size. The other quantities are unchecked. Measured with Al alone, in other stacks: +40 mV for each 10¹⁴/cm² (Suarez-Segovia et al., IEEE Electron Device Letters), and +0.12 V for 0.56 nm of its oxide (Zheng et al., IEEE Transactions on Electron Devices, 2022). No measured shift was compared for W.", "limits": "There is no silicon channel, gate metal or fixed charge, and the layer was put at the interface by hand. The potentials have no explicit long-range electrostatics. PET-MAD's energies favour large dipoles more than r²SCAN's do, so it probably exaggerates differences between layers. The slab's free faces can set its gap. The melt's height is fixed by an assumed volume for each oxide, which the added thickness mostly repeats.", "note": "This is one small glass. Its step scatters from glass to glass by 0.6 to 1.2 V, depending on the layer, so only the mean of many is a prediction. A state's shares are as the DFT code divides it among the atoms, and another division would give other shares.", "zero_of_the_shifts": "The blank only adds HfO₂ to HfO₂, which should shift nothing, yet its vacuum step lies 0.26 ± 0.05 V from that of the stack with no layer, for an unknown cause. So the zero of these shifts is unsure by about that much, and those from the blank were mostly more negative than the measured ones.", "threshold_shift_of_all_cells_V": {"mean": 0.095, "standard_error": 0.073, "cells": 124, "mean_from_the_stack_with_no_layer": 0.362}, "r2SCAN": {"vacuum_step_hafnia_less_silica_eV": -1.757, "slab_gap_eV": 2.566, "highest_filled_state_shares": {"Si": 0.0, "O": 0.95, "Hf": 0.05, "W": 0.0, "Al": 0.0}, "lowest_empty_state_shares": {"Si": 0.0, "O": 0.39, "Hf": 0.03, "W": 0.57, "Al": 0.01}, "threshold_shift_V": -0.645, "largest_force_left_eV_per_angstrom": 0.097, "dopants": {"Al": {"effective_coordination_number": 4.19, "oxygen_bond_angstrom": 1.785, "share_of_its_oxygens_on_Si": 0.41, "share_of_its_oxygens_on_Hf": 0.53}, "W": {"effective_coordination_number": 4.5, "oxygen_bond_angstrom": 1.827, "share_of_its_oxygens_on_Si": 0.22, "share_of_its_oxygens_on_Hf": 0.56}}, "Si_O_Si_bridges": 40, "oxygens_on_one_Si": 16, "O_O_bonds": 0}, "structure_from_the_learned_potentials": {"cell_angstrom": [10.5, 10.5, 30.0], "elements": "Si O O O O O Si Si Si O O Si O O O O Si O Si O O Si Si O O O Si O O Si O O Si Si O Si O Si O O Si Si Si O O O O O Si O O O O O O O O O Si O O O Si O Si O Si O O O Si O Hf Hf Hf O O O O O O O O O O O O Hf Hf Hf O O Hf Hf Hf O Hf Hf O Hf Hf O O O O O Hf O O O Hf Hf O Hf O O O Hf O Hf O O O O O O O O Hf O O O O O O Hf Hf Hf O Hf O O O O O O O W O O O O O O Al O O O Al W W O Al Al O O O O O W", "tags": "11100010111010010101100000010100011110001100100101010010101101101001010122221122211221111112112221212121112211112111221221111222221221212221112211111111111111111111111111", "positions_angstrom": [[9.658, 5.586, 11.611], [9.008, 5.445, 10.118], [4.192, 10.2, 9.817], [1.648, 9.165, 5.81], [3.771, 7.743, 5.432], [7.476, 1.032, 6.073], [2.84, 2.06, 12.382], [8.667, 5.42, 8.486], [4.899, 5.731, 14.744], [1.714, 0.89, 12.361], [3.512, 5.315, 11.485], [5.131, 8.196, 6.219], [1.456, 7.882, 14.059], [7.151, 5.95, 8.366], [3.136, 3.356, 7.375], [4.183, 10.046, 18.869], [9.757, 3.975, 6.464], [6.033, 6.791, 11.282], [4.71, 3.02, 7.347], [3.939, 2.101, 11.216], [1.978, 4.228, 9.596], [0.182, 9.459, 6.426], [2.316, 7.725, 6.128], [6.136, 0.165, 8.095], [9.752, 8.157, 6.089], [8.655, 4.036, 7.652], [6.038, 0.501, 6.536], [1.942, 9.287, 10.964], [9.465, 2.635, 5.659], [2.118, 4.621, 11.182], [4.958, 1.707, 6.409], [1.26, 6.576, 5.709], [10.224, 6.617, 6.274], [3.512, 9.069, 10.761], [3.871, 2.182, 16.268], [5.333, 2.551, 10.475], [5.644, 5.224, 13.46], [5.891, 5.716, 7.377], [1.317, 1.88, 8.677], [0.708, 3.971, 7.181], [5.82, 10.423, 9.66], [6.054, 6.307, 19.738], [0.189, 0.71, 8.836], [9.818, 6.382, 7.845], [4.548, 7.336, 14.694], [0.458, 9.828, 8.002], [9.933, 0.17, 5.71], [6.274, 1.228, 10.522], [9.016, 1.282, 6.426], [1.949, 3.382, 12.224], [6.062, 6.858, 6.203], [10.446, 0.417, 10.392], [9.345, 1.273, 8.047], [4.539, 5.926, 8.269], [3.558, 7.618, 10.066], [2.402, 7.455, 7.738], [9.658, 6.979, 12.499], [9.585, 5.311, 5.536], [0.852, 10.298, 11.58], [3.505, 1.81, 13.843], [4.741, 8.423, 7.79], [4.472, 8.892, 12.054], [10.496, 8.076, 13.369], [5.104, 2.772, 8.892], [6.028, 8.32, 11.704], [5.697, 9.625, 5.713], [1.774, 3.389, 8.246], [0.75, 5.427, 11.487], [5.662, 4.224, 6.778], [6.052, 7.388, 21.015], [3.788, 7.325, 8.545], [6.55, 9.176, 10.404], [4.402, 4.53, 24.128], [7.902, 9.782, 24.146], [6.151, 1.865, 23.031], [7.902, 0.75, 22.754], [8.284, 10.059, 19.271], [4.723, 9.876, 14.991], [6.153, 8.488, 24.515], [4.403, 3.276, 22.543], [7.905, 8.531, 22.561], [0.078, 4.922, 17.59], [0.687, 10.189, 19.294], [6.149, 5.677, 24.561], [6.148, 0.431, 24.567], [7.642, 2.097, 18.656], [6.174, 3.013, 16.61], [2.778, 6.196, 18.753], [2.655, 0.785, 19.443], [4.336, 8.746, 20.443], [6.139, 4.836, 20.414], [4.402, 0.749, 22.746], [7.75, 8.632, 20.484], [9.447, 6.013, 19.041], [4.401, 9.784, 24.143], [0.901, 0.75, 22.747], [0.901, 4.531, 24.134], [7.95, 3.443, 20.351], [4.404, 8.529, 22.56], [6.012, 0.816, 19.052], [7.9, 4.529, 24.132], [9.651, 2.506, 17.318], [2.652, 0.434, 24.564], [2.561, 4.308, 17.449], [6.085, 9.867, 20.535], [2.739, 7.371, 20.726], [2.653, 7.119, 23.04], [9.648, 3.238, 24.507], [9.597, 7.742, 20.745], [1.264, 2.764, 15.593], [4.346, 3.454, 20.429], [1.019, 8.509, 20.431], [9.655, 8.49, 24.517], [2.826, 8.557, 15.404], [9.305, 4.915, 20.616], [6.193, 2.185, 20.821], [7.902, 6.005, 22.748], [9.651, 1.868, 23.035], [9.266, 10.319, 16.828], [9.653, 7.121, 23.042], [2.653, 5.678, 24.561], [2.636, 9.837, 20.852], [9.415, 1.971, 20.593], [0.903, 6.903, 19.117], [2.861, 2.041, 20.926], [2.653, 3.238, 24.499], [0.897, 3.277, 22.549], [9.653, 0.433, 24.568], [2.652, 1.867, 23.03], [7.901, 3.278, 22.546], [2.961, 4.777, 20.115], [9.651, 5.678, 24.561], [0.903, 6.002, 22.747], [4.725, 7.046, 19.075], [0.902, 8.528, 22.56], [5.501, 1.196, 15.471], [0.902, 9.784, 24.142], [6.152, 7.12, 23.04], [6.15, 3.236, 24.5], [9.612, 0.999, 18.844], [1.277, 2.084, 18.486], [7.473, 6.966, 19.184], [4.403, 6.003, 22.743], [2.652, 8.49, 24.514], [8.101, 4.546, 18.42], [6.756, 8.623, 13.118], [6.242, 0.459, 17.072], [4.584, 4.0, 16.753], [4.802, 4.658, 18.373], [2.748, 7.482, 17.017], [3.673, 4.729, 15.217], [8.807, 4.498, 12.575], [9.535, 8.324, 14.706], [2.148, 10.386, 15.738], [7.952, 3.271, 17.228], [5.723, 5.442, 16.14], [9.498, 2.095, 13.802], [9.293, 7.544, 17.428], [2.503, 1.508, 15.253], [0.904, 3.375, 17.246], [8.762, 8.732, 16.266], [10.401, 9.478, 12.576], [5.833, 8.591, 14.56], [5.247, 5.32, 11.731], [7.016, 8.507, 15.908], [6.764, 2.119, 14.073], [4.369, 2.059, 18.913], [5.963, 3.846, 11.134], [8.347, 3.898, 15.496], [8.238, 3.22, 13.85]]}, "structure_after_r2SCAN": {"cell_angstrom": [10.5, 10.5, 30.0], "elements": "Si O O O O O Si Si Si O O Si O O O O Si O Si O O Si Si O O O Si O O Si O O Si Si O Si O Si O O Si Si Si O O O O O Si O O O O O O O O O Si O O O Si O Si O Si O O O Si O Hf Hf Hf O O O O O O O O O O O O Hf Hf Hf O O Hf Hf Hf O Hf Hf O Hf Hf O O O O O Hf O O O Hf Hf O Hf O O O Hf O Hf O O O O O O O O Hf O O O O O O Hf Hf Hf O Hf O O O O O O O W O O O O O O Al O O O Al W W O Al Al O O O O O W", "tags": "11100010111010010101100000010100011110001100100101010010101101101001010122221122211221111112112221212121112211112111221221111222221221212221112211111111111111111111111111", "positions_angstrom": [[9.571, 5.618, 11.6], [8.995, 5.442, 10.093], [4.128, 10.173, 9.788], [1.648, 9.165, 5.81], [3.771, 7.743, 5.432], [7.476, 1.032, 6.073], [2.733, 2.05, 12.303], [8.667, 5.42, 8.486], [4.677, 5.843, 14.692], [1.696, 0.804, 12.366], [3.438, 5.224, 11.547], [5.131, 8.196, 6.219], [1.28, 7.933, 13.952], [7.151, 5.95, 8.366], [3.136, 3.356, 7.375], [3.696, 10.382, 18.674], [9.757, 3.975, 6.464], [5.947, 6.727, 11.265], [4.71, 3.02, 7.347], [3.886, 2.082, 11.198], [1.934, 4.294, 9.561], [0.182, 9.459, 6.426], [2.316, 7.725, 6.128], [6.136, 0.165, 8.095], [9.752, 8.157, 6.089], [8.655, 4.036, 7.652], [6.038, 0.501, 6.536], [1.87, 9.242, 10.95], [9.465, 2.635, 5.659], [2.014, 4.622, 11.159], [4.958, 1.707, 6.409], [1.26, 6.576, 5.709], [10.224, 6.617, 6.274], [3.443, 9.046, 10.737], [3.369, 2.352, 16.202], [5.299, 2.509, 10.478], [5.562, 5.252, 13.512], [5.891, 5.716, 7.377], [1.317, 1.88, 8.677], [0.708, 3.971, 7.181], [5.764, 10.381, 9.634], [5.598, 6.64, 19.553], [0.189, 0.71, 8.836], [9.818, 6.382, 7.845], [4.321, 7.434, 14.544], [0.458, 9.828, 8.002], [9.933, 0.17, 5.71], [6.208, 1.169, 10.531], [9.016, 1.282, 6.426], [1.756, 3.289, 12.054], [6.062, 6.858, 6.203], [10.422, 0.449, 10.383], [9.345, 1.273, 8.047], [4.539, 5.926, 8.269], [3.523, 7.585, 10.068], [2.402, 7.455, 7.738], [9.524, 7.027, 12.447], [9.585, 5.311, 5.536], [0.787, 10.27, 11.552], [3.289, 1.958, 13.829], [4.741, 8.423, 7.79], [4.417, 8.876, 12.019], [10.307, 8.143, 13.323], [5.104, 2.772, 8.892], [5.963, 8.266, 11.648], [5.697, 9.625, 5.713], [1.774, 3.389, 8.246], [0.675, 5.452, 11.528], [5.662, 4.224, 6.778], [5.593, 7.737, 20.81], [3.788, 7.325, 8.545], [6.477, 9.105, 10.339], [3.917, 4.898, 23.916], [7.417, 10.15, 23.935], [5.667, 2.233, 22.82], [7.417, 1.118, 22.542], [7.814, 10.411, 19.079], [4.41, 9.99, 14.788], [5.669, 8.856, 24.304], [3.918, 3.645, 22.332], [7.421, 8.9, 22.349], [-0.388, 5.235, 17.3], [0.202, 10.52, 19.09], [5.665, 6.045, 24.349], [5.664, 0.799, 24.356], [7.17, 2.415, 18.451], [5.679, 3.198, 16.448], [2.318, 6.482, 18.612], [2.165, 1.109, 19.243], [3.859, 9.08, 20.234], [5.691, 5.185, 20.254], [3.917, 1.117, 22.534], [7.292, 8.959, 20.262], [8.974, 6.299, 18.804], [3.916, 10.152, 23.932], [0.417, 1.119, 22.535], [0.417, 4.899, 23.922], [7.472, 3.781, 20.141], [3.919, 8.897, 22.348], [5.546, 1.12, 18.842], [7.416, 4.897, 23.92], [9.172, 2.821, 17.106], [2.167, 0.802, 24.352], [2.096, 4.562, 17.245], [5.612, 10.179, 20.313], [2.263, 7.706, 20.518], [2.169, 7.488, 22.829], [9.164, 3.606, 24.295], [9.126, 8.086, 20.563], [0.828, 2.968, 15.381], [3.878, 3.787, 20.22], [0.531, 8.83, 20.213], [9.17, 8.858, 24.305], [2.587, 8.744, 15.259], [8.829, 5.25, 20.403], [5.717, 2.528, 20.618], [7.418, 6.373, 22.536], [9.166, 2.236, 22.824], [8.854, 10.677, 16.586], [9.168, 7.489, 22.83], [2.169, 6.046, 24.35], [2.148, 10.16, 20.637], [8.938, 2.317, 20.388], [0.436, 7.182, 18.936], [2.4, 2.367, 20.709], [2.168, 3.606, 24.287], [0.412, 3.646, 22.338], [9.168, 0.801, 24.356], [2.167, 2.235, 22.818], [7.416, 3.646, 22.335], [2.446, 5.077, 19.974], [9.167, 6.046, 24.35], [0.419, 6.37, 22.536], [4.256, 7.349, 18.91], [0.417, 8.896, 22.348], [5.005, 1.396, 15.285], [0.417, 10.153, 23.931], [5.668, 7.488, 22.828], [5.666, 3.604, 24.289], [9.138, 1.339, 18.641], [0.788, 2.422, 18.291], [7.01, 7.279, 18.976], [3.918, 6.371, 22.531], [2.167, 8.858, 24.302], [7.63, 4.852, 18.19], [6.661, 8.609, 13.061], [5.758, 0.665, 16.91], [4.083, 4.157, 16.694], [4.306, 4.92, 18.284], [2.404, 7.72, 16.876], [3.4, 4.837, 15.032], [8.624, 4.601, 12.508], [9.356, 8.452, 14.648], [1.801, 10.545, 15.539], [7.453, 3.565, 17.012], [5.296, 5.63, 16.182], [8.947, 2.181, 13.704], [8.912, 7.996, 17.412], [2.068, 1.702, 15.123], [0.418, 3.662, 17.001], [8.457, 9.04, 16.095], [10.244, 9.53, 12.506], [5.56, 8.73, 14.381], [5.173, 5.27, 11.77], [6.723, 8.778, 15.75], [6.276, 2.248, 13.91], [3.911, 2.406, 18.685], [5.939, 3.76, 11.254], [7.831, 4.094, 15.273], [7.74, 3.364, 13.651]]}, "run_times": ["melt and quench of 2 cells with the learned potential PET-MAD, 64 runs (170 atoms): 2,884 to 5,459 s each on 4 vCPUs (AMD EPYC).", "r²SCAN relaxation, 127 runs (170 atoms): 126 to 1,342 s each on 16 vCPUs (AMD EPYC, Intel Xeon).", "HSE06 single point, 4 runs (170 atoms): 478 to 1,537 s each on 16 vCPUs (AMD EPYC, Intel Xeon)."]}